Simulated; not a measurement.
{"formula": "K2CuNbS4", "space_group": "Fddd", "property": "band gap", "method": {"name": "HSE06, without phonons or spin–orbit coupling, but for the values that name the coupling", "program": "dft", "known_error": "In our tests on nine compounds of Cu with an early transition metal, HSE06 was usually too wide, by 0.3 eV on average, and in two such oxides of Ag it was within 0.25."}, "notes": ["HSE06's band edges were sought on its k-mesh, at points where the ground state's bands lie at or near their edges, and where its own levels pointed to a narrower gap. So a place that symmetry doesn't fix is usually taken from those bands, and is only rough.", "Coordinates of k are in the reciprocal axes of the conventional cell."], "values": {"band_gap_eV": 2.99, "gap_type": "indirect", "valence_top_at": "near k = (0.47, 0, 0)", "conduction_bottom_at": "near k = (0, 0, 0.72)", "least_direct_gap_eV": 3.2, "least_direct_gap_at": "near k = (0.47, 0, 0)", "band_gap_with_spin_orbit_eV": 2.98}, "structure": {"origin_choice": 2, "cell": {"a": 5.525, "b": 12.969, "c": 22.868}, "sites": [["K", "16g", 0.125, 0.125, 0.446], ["Cu", "8a", 0.125, 0.125, 0.125], ["Nb", "8b", 0.125, 0.125, 0.625], ["S", "32h", 0.1196, 0.2732, 0.9313]], "relaxed_in": "r²SCAN+rVV10", "starting_structure": "a measured one from the Crystallography Open Database"}, "ground_state": {"method": "r²SCAN+rVV10", "program": "dft", "energy_above_hull_meV_per_atom": 0, "band_gap_eV": 2.2, "magnetic_order": "none"}, "notes_on_the_results": {"notes": ["The gap with spin–orbit coupling is HSE06's, less the 0.01 eV that the coupling takes from the gap in r²SCAN on this structure."]}, "run_times": {"this_property": ["HSE06 single point with band energies (16 atoms, 30 k-points, bands at 5 k-points): 43 s on 16 vCPUs (Intel Xeon).", "r²SCAN single point (16 atoms, 20 k-points): 14 s on 4 vCPUs (Intel Xeon).", "r²SCAN single point (16 atoms, 160 k-points): 7 s on 16 vCPUs (AMD EPYC).", "r²SCAN single point with band energies (16 atoms, 20 k-points, bands at 44 k-points): 7 s on 16 vCPUs (AMD EPYC).", "r²SCAN single point with band energies, 2 runs (16 atoms, 20 k-points): 8 s (bands at 7 k-points) and 12 s (bands at 27 k-points) on 4 vCPUs (Intel Xeon).", "r²SCAN+SOC single point with band energies (16 atoms, 20 k-points, with a search for the band edges over many further k-points): 21 s on 16 vCPUs (Intel Xeon).", "Together these used 23 vCPU-minutes.", "Of these, the runs added for a study of the band edges with spin–orbit coupling (methods run: r²SCAN, r²SCAN+SOC) used 12 vCPU-minutes.", "A calculation may also rest on runs that weren't added for it."]}}